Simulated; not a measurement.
{"formula": "CaGe2NbO7", "space_group": "C2", "property": "orbital make-up of the electronic states", "method": {"name": "r²SCAN, with Löwdin's projections of the states", "program": "our DFT code", "known_error": "In our tests on 61 crystals, our DFT code and VASP agreed within 0.05 eV on a centre and 1 point on a share nine times in ten, but another choice of orbitals often changes a share by 10 to 60% of itself, and typically moves a centre by 0.1 eV, or by 0.3 for an early metal's d and 0.7 for a metal's p."}, "notes": ["Our DFT code projects the states on free atoms' orbitals, made orthogonal by Löwdin's method, and our own script averages over energy, so counts and shares are approximate.", "A shell's centre is the mean energy of the middle 80% of its filled states, over all its element's atoms, and its marks are the means around their 10% and 90% points. Its count includes its share of the bonds, so a formally empty shell has one too.", "What a shell has below the lowest energy that is counted, as in the 2s bands of N, O and F, is left out, so its count can be short.", "Energies are from the valence-band top, and states are counted down to −12 eV, or −17 for Ge 4s. A shell may have gaps between its marks, so its centre is a mean and needn't be a level. Weight in a distant band can pull a mark far out, and the centre too.", "The shares of the highest filled and the lowest empty state are means over any states that are degenerate with them. Those within 0.3 eV can differ, since a flatter band nearby can outweigh that state.", "The rest of the states lies in shells that aren't named, such as most elements' outer s, or in no orbital, as between the atoms. Most metals' empty p shells aren't projected on, so their neighbours' counts and shares take in part of that weight.", "The empty d shell of Ca is projected on for the shares, and not for the counts.", "The d shell of Ca is wide enough to take in part of the neighbours' states, so its weight in the filled states can be too high.", "The remaining notes are on the crystal's structure and ground state.", "r²SCAN can choose the wrong magnetic order, or give one to a crystal that really has none."], "caution": "The crystal's structure or ground state is in some doubt; see the notes after the results.", "structure": {"cell": {"a": 6.924, "b": 8.741, "c": 4.84, "beta": 100.25}, "sites": [["Ca", "2a", 0, 0, 0], ["Ge", "4c", 0.2214, 0.2833, 0.4213], ["Nb", "2a", 0, 0.6082, 0], ["O", "2b", 0, 0.2068, 0.5], ["O", "4c", 0.1113, 0.7926, 0.2665], ["O", "4c", 0.1919, 0.4535, 0.2333], ["O", "4c", 0.2234, 0.6332, 0.7972]], "relaxed_in": "r²SCAN", "starting_structure": "a calculated one from the Alexandria database"}, "values": {"filled_shells": {"Ge 4s": {"electrons_per_atom": 0.5, "centre_eV": -10.42, "lower_mark_eV": -11.3, "upper_mark_eV": -8.0}, "Ge 4p": {"electrons_per_atom": 1.0, "centre_eV": -7.36, "lower_mark_eV": -8.6, "upper_mark_eV": -5.5}, "Nb 4d": {"electrons_per_atom": 2.8, "centre_eV": -5.07, "lower_mark_eV": -8.5, "upper_mark_eV": -0.1}, "O 2p": {"electrons_per_atom": 5.0, "centre_eV": -5.64, "lower_mark_eV": -8.6, "upper_mark_eV": -4.0}}, "shares_within_0.3_eV_of_the_valence_band_top_percent": {"Nb 4d": 73, "O 2p": 17, "Ge 4s": 3, "Ge 4p": 2, "Ca 3d": 1, "the rest": 4}, "shares_within_0.3_eV_of_the_conduction_band_bottom_percent": {"Nb 4d": 72, "O 2p": 17, "Ge 4p": 3, "Ge 4s": 3, "Ca 3d": 1, "the rest": 5}, "shares_of_the_highest_filled_state_percent": {"Nb 4d": 75, "O 2p": 18, "Ge 4p": 2, "the rest": 4}, "shares_of_the_lowest_empty_state_percent": {"Nb 4d": 70, "O 2p": 15, "Ge 4s": 5, "Ge 4p": 4, "Ca 3d": 1, "the rest": 5}, "other_spins_edge_below_the_valence_band_top_eV": 3.65, "other_spins_edge_above_the_conduction_band_bottom_eV": 0.36, "top_and_bottom_have_opposite_spins": false}, "ground_state": {"method": "r²SCAN", "program": "our DFT code", "energy_above_hull_meV_per_atom": 105, "magnetic_order": "ferromagnetic"}, "notes_on_the_results": {"notes": ["The remaining notes are on the crystal's structure and ground state.", "Without a U, the gap in r²SCAN of a compound with moments on an open d shell can be several times too narrow."]}, "run_times": {"this_property": ["Our DFT code, r²SCAN single point with density of states, 2 runs (11 atoms, 6×6×6 k-mesh, 1,452-point k-mesh for the density of states, spin-polarised): 75 to 90 s each on 16 vCPUs (AMD EPYC).", "Of these, the runs added for the analysis of the shells (methods run: r²SCAN) used 24 vCPU-minutes.", "Of these, the runs added for the analysis of the band edges (methods run: r²SCAN) used 20 vCPU-minutes.", "A calculation may also rest on runs that weren't added for it."]}}